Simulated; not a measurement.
{"step": "cyclo[C(CHC)CHCHCHCHCH]* + O* → cyclo[C(CC)CHCHCHCHCH]* + OH*", "face": "Ru(10-15)", "about": "Part of a network of reactions for the thermal atomic layer deposition of Ru on itself. The slab was cut from the crystal at rev-vdW-DF2's lattice (a = 2.711, c = 4.276 Å), and is 7.2 Å thick, with its lowest 50% of atoms held. It has narrow (0001) terraces, between steps of both close-packed sorts. In rev-vdW-DF2's tests of this slab with Cl, CO and an adatom, a finer k-mesh than the energies' moved an energy of adsorption by up to 0.01 eV (0.6%), a wider cell (where the site was the same) by 0.01 eV (0.6%), and more held layers by 0.13 eV (7.0%), where the percentages are of those energies' mean size.", "method": "Plane-wave PAW DFT in our DFT code. rev-vdW-DF2 made the structures and vibrations, from starts that learned potentials proposed, and r²SCAN+rVV10, optB88-vdW and RPBE are single points on those structures. optB88-vdW is close kin to rev-vdW-DF2, so their agreement shows little, and RPBE has no dispersion, so it binds large fragments too weakly. A star marks what is adsorbed. Each fragment is alone in its cell on a clean face, where a film that grows is crowded and rough. Energies are electronic, with no zero-point energy unless they say so. The slab is Ru80, with its lowest 40 atoms held, in a cell of 1.35 nm² by 22.5 Å, with a dipole correction. Its k-mesh is 2×2 shifted for structures and 3×3 for energies, which are extrapolated from a Gaussian smearing of 0.2 eV. Each energy had a search for lower electronic states. rev-vdW-DF2's also tested for a magnet, and the other methods have spin only where it found one. Wavenumbers are with the slab held still, so by the reduced mass the stretch of a bond to one of its atoms is too low, by up to about half where that atom is much the lighter. Reactants and products are each at their lowest found, and apart, from runs that aren't among those timed here. Atoms count as bonded within 1.22 times the sum of their covalent radii plus 0.1 Å, and hollows of different stacking aren't told apart.", "search": "The learned potential PET-MAD began 18 scans and 40 guesses with the bonds half made, and refined the lowest, which it also tried at 24 other places. Another learned potential climbed from 32 copies of the lowest tops. DFT tried 4 of the lowest paths, and a lower one may exist. Moves between sites and conformers are taken to be faster than the step. One calculator jumped between all these structures, which is the likely cause of any warning on its trajectory's energy.", "known_errors": ["Against 15 barriers of small molecules on Ru, Rh, Ir and NiAl, derived from measurements (three are those of functionals that match molecular beams, one of them RPBE), the mean absolute error was 0.41 eV (46% of the mean size) in rev-vdW-DF2, 0.50 (55%) in r²SCAN+rVV10, 0.35 (39%) in optB88-vdW and 0.16 (18%) in RPBE. On average rev-vdW-DF2 put the 7 from the gas 0.56 eV (77%) too low, the 5 splittings on the surface 0.29 eV (31%) too low and the 3 recombinations 0.28 eV (22%) too high. In rev-vdW-DF2, 29 differences between them of over 0.2 eV (0.87 on average) were 58% off, and 86% had the right sign. So rev-vdW-DF2 missed our pass mark (0.2 eV and 25%, with differences under 50% off and 85% right in sign). RPBE met it. Trends between faces are barely tested. No measured case had a halogen, a precursor or a large ligand, or was on Mo or a silicide.", "A random 162 steps were searched again on PET-MAD alone, about three times as hard and from another seed. In rev-vdW-DF2 its top was over 0.1 eV lower (about 14% of a typical barrier) in 24, and that much higher in 11. Only 10 of the lower ones were converged saddles that lead to the products, and those were at most 0.5 eV lower.", "As a test of the program alone, VASP made r²SCAN+rVV10 single points on the same structures for 1099 steps of smaller fragments without spin. Its barriers differed from our DFT code's by a mean 0.004 eV (0.6% of their mean size), and by at most 0.03."], "outcome": "The top is a saddle that was converged on DFT's forces, with a negative curvature along its mode. DFT relaxations from its two sides gave the structures before and after it. Those could stop at 0.05 eV/Å, so either may be a shelf and no true minimum.", "top_above_the_reactants_eV": {"rev-vdW-DF2": 1.73, "r²SCAN+rVV10": 1.78, "optB88-vdW": 1.76, "RPBE": 1.76, "range": "0.05 eV, 3% of their mean size (0.05 eV without RPBE)"}, "reaction_energy_eV": {"rev-vdW-DF2": 0.46, "r²SCAN+rVV10": 0.36, "optB88-vdW": 0.51, "RPBE": 0.51, "range": "0.15 eV, 33% of their mean size (0.15 eV without RPBE)", "signs": "agree"}, "rates": {"about": "By transition-state theory, at kT/h over the highest in free energy of the top and the two sides, with no tunnelling, diffusion or count of equivalent paths. Where two fragments meet, a constant is per site, and is to be multiplied by both coverages. The adsorbate's atoms vibrate harmonically on a rigid slab, with imaginary modes and those under 50 cm⁻¹ raised to that, which understates the entropy of what is loosely bound.", "°C": [200, 300, 400], "forward": {"rev-vdW-DF2_zero_point_change_to_the_top_eV": -0.15, "rev-vdW-DF2_prefactor_over_the_top_at_300_°C_per_s": "1.4e+13", "log10_rate_constant_per_s": {"rev-vdW-DF2": [-3.8, -0.7, 1.4], "r²SCAN+rVV10": [-4.3, -1.2, 1.0], "optB88-vdW": [-4.1, -1.1, 1.1], "RPBE": [-4.1, -1.0, 1.2], "range": [0.5, 0.5, 0.4], "range_without_RPBE": [0.5, 0.5, 0.4]}}, "backward": {"rev-vdW-DF2_zero_point_change_to_the_top_eV": -0.13, "rev-vdW-DF2_prefactor_over_the_top_at_300_°C_per_s": "4.3e+12", "log10_rate_constant_per_s": {"rev-vdW-DF2": [0.4, 2.6, 4.1], "r²SCAN+rVV10": [-1.2, 1.3, 3.0], "optB88-vdW": [0.6, 2.7, 4.2], "RPBE": [0.6, 2.8, 4.2], "range": [1.8, 1.5, 1.2], "range_without_RPBE": [1.8, 1.4, 1.2]}}}, "in_rev-vdW-DF2": {"apart": {"cyclo[C(CHC)CHCHCHCHCH]*": "C to 4 Ru; C to 1 Ru (×7)", "O*": "O to 2 Ru", "cyclo[C(CC)CHCHCHCHCH]*": "C to 4 Ru; C to 2 Ru; C to 1 Ru (×4)", "OH*": "O to 2 Ru"}, "along_the_path": {"before": {"eV_against_the_top_on_the_structures_mesh": -1.12, "parting_C2–H3_Å": 1.1, "forming_H3–O15_Å": 2.46, "bonded": "C to 4 Ru; C to 1 Ru (×7); O to 2 Ru"}, "top": {"eV_against_the_top_on_the_structures_mesh": 0.0, "parting_C2–H3_Å": 1.5, "forming_H3–O15_Å": 1.19, "bonded": "C to 4 Ru; C to 1 Ru (×7); O to 2 Ru"}, "after": {"eV_against_the_top_on_the_structures_mesh": -0.73, "parting_C2–H3_Å": 3.05, "forming_H3–O15_Å": 0.98, "bonded": "C to 4 Ru; C to 2 Ru (×2); C to 1 Ru (×5); O to 2 Ru"}}, "at_the_top": {"bonds_to_the_slab_Å": {"C1–Ru(s)": [2.09, 2.2, 2.21, 2.27], "C2–Ru(s)": [2.3], "C4–Ru(s)": [2.17], "C5–Ru(s)": [2.4], "C7–Ru(s)": [2.19], "C9–Ru(s)": [2.34], "C11–Ru(s)": [2.18], "C13–Ru(s)": [2.4], "O15–Ru(s)": [2.02, 2.04]}, "own_bonds_Å": {"C1–C2": 1.41, "C2–C4": 1.47, "C4–C5": 1.44, "C5–C7": 1.45, "C7–C9": 1.43, "C9–C11": 1.45, "C4–C13": 1.47, "C11–C13": 1.42, "H3–O15": 1.19}, "bader_charge_e": -1.63, "bader_charges_e": {"C1": -0.54, "C2": -0.27, "C4": -0.08, "C5": -0.11, "C7": -0.1, "C9": -0.1, "C11": -0.11, "C13": -0.11, "O15": -0.95}, "work_function_eV": {"clean": 4.87, "with_it": 4.46}, "d_band_centre_of_the_bonded_atoms_when_clean_eV": -1.41, "largest_move_of_a_slab_atom_Å": 0.14, "wavenumbers_cm-1": "1466i 75 132 179 208 241 262 290 297 326 362 429 462 503 510 532 561 599 634 738 756 769 824 838 853 911 955 987 1063 1081 1092 1112 1229 1265 1311 1346 1371 1399 1410 1429 3017 3035 3058 3060 3083", "structure_Å": "C1 0.00 0.00 0.21; C2 -0.89 -0.92 0.80; H3 0.01 -2.05 1.21; C4 -2.25 -0.65 1.29; C5 -2.75 0.69 1.44; H6 -2.02 1.51 1.44; C7 -4.08 0.95 1.94; H8 -4.28 1.91 2.42; C9 -4.97 -0.16 2.15; H10 -5.93 0.02 2.64; C11 -4.45 -1.51 2.15; H12 -4.98 -2.28 2.72; C13 -3.13 -1.75 1.68; H14 -2.65 -2.71 1.90; O15 1.10 -2.50 1.24; Ru(s) -0.80 1.28 -1.48; Ru(s) -0.52 -1.39 -1.42; Ru(s) 1.41 1.51 -0.12; Ru(s) 1.83 -1.17 -0.12; Ru(s) -2.90 -0.28 -0.75; Ru(s) -5.19 0.85 0.05; Ru(s) -4.89 -1.94 0.05; Ru(s) 1.96 -3.78 -0.07"}}, "run_times": ["a search for a fragment's poses with the learned potential PET-MAD (94 atoms): 1,500 s on 16 vCPUs (Intel Xeon).", "a search for a step's saddles with the learned potential PET-MAD (95 atoms): 1,496 s on 16 vCPUs (AMD EPYC).", "rev-vdW-DF2 search for a saddle and its ends in our DFT code, with the learned potential PET-MAD choosing the steps, 2 runs (95 atoms): 646 to 3,298 s each on 16 vCPUs (Intel Xeon).", "rev-vdW-DF2 relaxation of a slab in our DFT code (80 atoms): 45 s on 16 vCPUs (AMD EPYC).", "rev-vdW-DF2 single point on a slab in our DFT code, with a search for lower electronic states, 3 runs (80 to 95 atoms): 29 to 716 s each on 16 vCPUs (AMD EPYC, Intel Xeon).", "r²SCAN+rVV10 single point on a slab in our DFT code, with a search for lower electronic states, 2 runs (80 to 95 atoms): 156 to 347 s each on 16 vCPUs (AMD EPYC).", "optB88-vdW single point on a slab in our DFT code, with a search for lower electronic states, 2 runs (80 to 95 atoms): 54 to 100 s each on 16 vCPUs (AMD EPYC).", "RPBE single point on a slab in our DFT code, with a search for lower electronic states, 2 runs (80 to 95 atoms): 37 to 52 s each on 16 vCPUs (AMD EPYC).", "searches for saddles and their ends with a learned potential, and not DFT (95 atoms): 22 s on one shared H100.", "rev-vdW-DF2 force constants of an adsorbate by finite differences in our DFT code, 3 runs (95 atoms): 609 to 1,575 s each on 16 vCPUs (AMD EPYC, Intel Xeon)."]}